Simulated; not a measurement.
{"series": "On bare rutile SnO₂(110), one Sn atom takes one tfac after another", "what_changes": "their number", "about": "These values are gathered from the members' own records, and the series may have further members that aren't given here. A pair of members is compared in the methods that have both. The methods disagree on it if two put it in opposite orders, each by more than any stated margin, and it's otherwise too close to tell if one is within that margin. Signs are counted likewise. A percentage is null where the mean size is within the margin. Agreement between methods doesn't show that they're right.", "quantities": [{"quantity": "the energy to take up the last ligand from its acid, in eV", "methods_and_checks": ["A model of a step in thermal atomic layer etching. Materials and reagents are varied systematically, so this pair needn't be a known or workable etch. Each value is the energy of its equation's right side less the left, so a large positive one is a very unfavourable step. What isn't in square brackets is a gas. Each gas is the one written molecule, though some would condense or form dimers, as those of Al and Ga do strongly. Plane-wave PAW DFT, with no zero-point terms. Learned potentials proposed the structures, r²SCAN+rVV10 converged them, and any other method is a single point on those. RPBE has no dispersion term, so can put a state that dispersion binds, as it does a large adsorbed molecule, far too high. This sort missed our check against whether acetylacetone etches oxide powders continuously, a little or not at all, which tests only an order. Over 9 cases, the energy of an atom's whole removal from one flat face in r²SCAN+rVV10 put 7 of 20 like pairs (35%) in the measured order, where the mark was 75% and chance gives 50%. So these energies alone don't tell which oxides an acid etches. No other acid was tested. Split afterwards, 4 of 6 pairs of one valence were right, but only 3 of the other 14. The likely reason is that these energies lack the entropy of the gas that is used up, and so favour a metal that takes more ligands. With two or more ligands on the atom, one search alone can miss a far lower form. "], "members": [{"member": "1", "note": "[surface] + Htfac → [Sn with 1 tfac, 1 H]. tfac is trifluoroacetylacetonate. Its own record lists a doubt.", "r²SCAN+rVV10": -3.19, "HSE06-D3(BJ)": -3.07, "rev-vdW-DF2": -2.48, "RPBE": -0.94, "ωB97M-V": -3.41}, {"member": "2", "note": "[Sn with 1 tfac, 1 H] + Htfac → [Sn with 2 tfac, 2 H]. With 2 tfac, 1 proton lies under the surface, and no way there was calculated. So that state's energy isn't that of binding on top. tfac is trifluoroacetylacetonate. By a learned potential, the surface with 2 tfac on its Sn atom and 2 H on its O atoms is metastable by about 2.5 eV. Its own record lists a doubt.", "r²SCAN+rVV10": -0.27, "HSE06-D3(BJ)": 0.03, "rev-vdW-DF2": 0.0, "RPBE": 1.51, "ωB97M-V": -0.37}, {"member": "3", "note": "[Sn with 2 tfac, 2 H] + Htfac → [Sn with 3 tfac, 3 H]. With 2 tfac, 1 proton lies under the surface, and no way there was calculated. So that state's energy isn't that of binding on top. With 3 tfac, the Sn atom has moved 2.2 Å from its site, and is already partly removed. tfac is trifluoroacetylacetonate. By a learned potential, the surface with 3 tfac on its Sn atom and 3 H on its O atoms is metastable by about 2.5 eV. Its own record lists a doubt.", "r²SCAN+rVV10": -1.01, "HSE06-D3(BJ)": -0.78, "rev-vdW-DF2": -0.61, "RPBE": 0.84, "ωB97M-V": -1.08}, {"member": "4", "note": "[Sn with 3 tfac, 3 H] + Htfac → [Sn with 4 tfac, 4 H]. With 3 tfac, the Sn atom has moved 2.2 Å from its site, and is already partly removed. With 4 tfac, the Sn atom has moved 6.6 Å from its site, and is already partly removed. tfac is trifluoroacetylacetonate. By a learned potential, the surface with 3 tfac on its Sn atom and 3 H on its O atoms is metastable by about 2.5 eV. Its own record lists a doubt.", "r²SCAN+rVV10": -1.88, "HSE06-D3(BJ)": -1.7, "rev-vdW-DF2": -1.44, "RPBE": 0.5, "ωB97M-V": -2.06}], "agreement": {"margin": 0.03, "all methods but RPBE": {"on_each_member's_sign": {"agree": 3, "disagree": 0, "too_close_to_tell": 1}, "on_each_pair's_order": {"agree": 6, "disagree": 0}}, "all methods": {"on_each_member's_sign": {"agree": 1, "disagree": 3}, "on_each_pair's_order": {"agree": 6, "disagree": 0}}, "HSE06-D3(BJ) against r²SCAN+rVV10": {"on_each_member's_sign": {"agree": 3, "disagree": 0, "too_close_to_tell": 1}, "on_each_pair's_order": {"agree": 6, "disagree": 0}, "mean_difference": 0.208, "mean_absolute_difference_as_percent_of_the_mean_size": 13.1, "mean_absolute_difference_in_changes_between_members_as_percent_of_their_mean_size": 6.1}, "rev-vdW-DF2 against r²SCAN+rVV10": {"on_each_member's_sign": {"agree": 3, "disagree": 0, "too_close_to_tell": 1}, "on_each_pair's_order": {"agree": 6, "disagree": 0}, "mean_difference": 0.455, "mean_absolute_difference_as_percent_of_the_mean_size": 28.7, "mean_absolute_difference_in_changes_between_members_as_percent_of_their_mean_size": 14.1}, "ωB97M-V against r²SCAN+rVV10": {"on_each_member's_sign": {"agree": 4, "disagree": 0}, "on_each_pair's_order": {"agree": 6, "disagree": 0}, "mean_difference": -0.143, "mean_absolute_difference_as_percent_of_the_mean_size": 9.0, "mean_absolute_difference_in_changes_between_members_as_percent_of_their_mean_size": 5.5}, "RPBE against r²SCAN+rVV10": {"on_each_member's_sign": {"agree": 1, "disagree": 3}, "on_each_pair's_order": {"agree": 6, "disagree": 0}, "mean_difference": 2.06, "mean_absolute_difference_as_percent_of_the_mean_size": 130.1, "mean_absolute_difference_in_changes_between_members_as_percent_of_their_mean_size": 22.8}}}]}